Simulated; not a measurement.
{"formula": "HfTiSi2", "space_group": "Pmc2_1", "property": "plasma frequency and Fermi velocity", "method": {"name": "r²SCAN", "program": "The DFT code and BoltzTraP2 26.3.1", "known_error": "In our tests on 28 metals, its plasma frequencies missed the measured ones by 13% in the median and were mostly too high, most of all in the magnets Fe and FeSn, at 1.7 and 2.6 times the measured."}, "notes": ["BoltzTraP2 interpolated the bands from 4860 irreducible k-points. The sums over the Fermi surface are at 300 K, without spin–orbit coupling. The plasma frequency is Drude's, unscreened. All electrons are taken to have one mean free path λ, which isn't calculated. Correlations that make electrons heavier are left out."], "structure": {"cell": {"a": 3.703, "b": 5.122, "c": 6.718}, "sites": [["Hf", "2a", 0, 0.1218, 0], ["Ti", "2b", 0.5, 0.3747, 0.3514], ["Si", "2a", 0, 0.3958, 0.6314], ["Si", "2b", 0.5, 0.1144, 0.7179]], "relaxed_in": "r²SCAN", "starting_structure": "a calculated one from the Alexandria database"}, "values": {"plasma_frequency_eV": 2.57, "rms_fermi_velocity_1e5_m_per_s": 4.29, "resistivity_times_mean_free_path_1e-16_ohm_m2": 32.8, "lowest_plasma_frequency_eV": 2.49, "highest_plasma_frequency_eV": 2.63, "resistivity_times_mean_free_path_along_best_axis_1e-16_ohm_m2": 30.5, "resistivity_times_mean_free_path_along_worst_axis_1e-16_ohm_m2": 35.7}, "ground_state": {"method": "r²SCAN", "program": "dft", "energy_above_hull_meV_per_atom": 29, "magnetic_order": "none"}, "notes_on_the_results": {"notes": ["The plasma frequency is 2.63 eV along a, 2.57 along c and 2.49 along b, with a root mean square of 2.57. On their own k-mesh, these sums have 0.22 states per eV and atom at the Fermi level.", "The resistivity times λ is 30.5 × 10⁻¹⁶ Ω m² along a, 32.5 along c and 35.7 along b, with a harmonic mean of 32.8.", "The remaining notes are on the crystal's structure and ground state.", "Another structure of this formula, one from OQMD in space group Pmn2_1, lies 17 meV per atom below the crystal."]}, "run_times": {"this_property": ["r²SCAN single point with band energies (8 atoms, 360 k-points, bands at 105 k-points): 41 s on 4 vCPUs (Intel Xeon).", "r²SCAN single point with band energies, 10 runs (8 atoms, 360 k-points): from 18 s (bands at 260 k-points) to 57 s (bands at 1,620 k-points) on 16 vCPUs (Intel Xeon), summing to 5.7 min.", "BoltzTraP2, band interpolation and Boltzmann transport, 4 runs (8 atoms, 6 bands): from 4 s (260 irreducible k-points) to 21 s (1,796 irreducible k-points) on 4 vCPUs (AMD EPYC), summing to 34 s.", "BoltzTraP2, band interpolation and Boltzmann transport (8 atoms, 6 bands, 4,860 irreducible k-points): 69 s on 32 vCPUs (Intel Xeon).", "Together these used 2.2 vCPU-hours."]}}